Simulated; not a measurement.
{"reaction": "[Ge(H₂O)₄]²⁺ + C₃H₂O₄²⁻ ⇌ [Ge(C₃H₂O₄)(H₂O)] + 3 H₂O", "what": "Binding of C₃H₂O₄²⁻, to give Ge(II) with 1 × malonate, at a net charge of 0", "ligand": {"name": "malonate", "as_a_neutral_molecule": "C₃H₄O₄", "SMILES_without_its_movable_protons,_and_with_its_donors_numbered": "[O-:1]C(=[O:2])CC([O-:3])=[O:4]"}, "about": "An equilibrium in water at 25 °C and infinite dilution, of the sort that decides what wet etches, cleans and polishes dissolve and keep in solution. A complex here has one central atom, and is given in its lowest form found, with whatever number of bound waters that has. Ions and ligands are crossed to fill series, so many of these species would really precipitate, polymerise or react further, or form too slowly to be seen, and none of that is considered.", "series": ["Binding of C₃H₂O₄²⁻, to give M(II) with 1 × malonate, at a net charge of 0", "Binding of L, with a charge of −2, to give Ge(II) with 1 × L, at a net charge of 0", "Binding of C₃H₂O₄²⁻, to give Ge(II) with n × malonate, at a net charge of +2 − 2n"], "method": {"solvent": "There are two models of the water, both inside a continuum. The fuller one gives each solute 12 explicit outer waters, beyond any that are bound to its centre. The other has no outer waters. The continuum has no hydrogen bonds, and hydrates small or highly charged ions too weakly, so without outer waters a reaction that neutralises charge is often too favourable by many powers of ten.", "structures": "The learned potential OrbMol-v2, with a cheap continuum and corrections from DFT, searched the number of bound waters, the donors, the protons' places, the shape and the conformation. The lowest forms were then relaxed in B3LYP-D4 by PySCF, in C-PCM water with SMD's radii, with def2-SVP on H to F, def2-TZVP on heavier atoms (less the main groups' f functions), and diffuse functions on N, chalcogens and halogens. They were ranked by their free energy in ωB97M-V, the main method, less 8 kJ/mol for each bound water, which is our estimate of its gain from outer waters. The lowest was given outer waters, as were any close second and any likely form with one or two more bound waters, which may last only among outer ones. The lowest of those was then taken, by that method and the potential's vibrations, or by DFT's own where those were in doubt. It's used in every method. The model with no outer waters uses the form from which that cluster was begun, which needn't be its own lowest. Except under its clusters, a species is described below as it is with no outer waters.", "outer_waters": "The learned potential searched about 250 arrangements of the outer waters on that form, and B3LYP-D4 relaxed the whole of the likeliest cluster in which the solute keeps its protons and ligands. Its vibrations are from one-sided differences of DFT's forces, less the potential's estimate of their anharmonic error. A solute X has the chemical potential of X(H₂O)₁₂, less that of (H₂O)₁₂ at a twelfth of the liquid's concentration. One minimum so stands for the liquid's many arrangements. Bound waters may come off as it relaxes, which leaves more than 12 outer ones, and those further ones are subtracted at water's own chemical potential. The solute's conformation isn't searched again among the waters, so it may keep an inner hydrogen bond that they would really open. A free ligand, or an ion with only water's ligands, usually has the mean of two or three independent searches. Any CCSD(T) value with outer waters is ωB97M-V's, plus what CCSD(T) changes in the reaction without them, in which each proton is for this counted as H₃O⁺ less H₂O. There is none if a species has another form among the waters.", "free_energies": "All methods share the terms for nuclear motion: a rigid rotor with B3LYP-D4's unscaled harmonic vibrations, from differences of its forces, with Grimme's free-rotor entropy for modes under about 100 cm⁻¹. Small imaginary wavenumbers, which waters' nearly free turns often give, count as real. The terms include the spin's multiplicity and the symmetry number, which for a complex and its clusters is that of its donors on the nearest ideal polyhedron, halved if it's chiral and its ligand isn't. A linear complex has the whole molecule's, if that is larger. Other forms, conformers and orbital degeneracy aren't counted. Solutes are at 1 mol/L, and water is the pure liquid.", "energies": "Final energies are single points by PySCF, in the def2-TZVPD basis with density fitting, in SMD's continuum of water at 25 °C, with SMD18's radii for Br and I and at least 2 Å for each metal. Elements past Kr have def2's scalar-relativistic core potentials, and there is no other relativity, no spin–orbit coupling and no counterpoise correction. The second continuum is C-PCM, with 1.2 times the van der Waals radii (1.32 Å for H, and at least 2.4 Å for metals) and no surface tensions. The values in a vacuum are on the same structures. There most ions with two or more negative charges don't bind their last electrons, which only the basis holds in. CCSD(T) is a composite estimate of its basis limit in a vacuum, with ωB97M-V's solvation energy added: Hartree–Fock in quadruple zeta, MP2's correlation extrapolated from triple and quadruple zeta (both by PySCF), and Psi4's DLPNO-CCSD(T) less its local MP2 in triple zeta, with its normal cut-offs, but for a tight one on pairs and looser ones on triples. The bases are jun-cc-pV(n+d)Z for H, B to F and Al to Cl, cc-pwCVnZ for the d block, and aug-cc-pwCVnZ less its highest diffuse shell for the heavier p block, with core potentials from Cu on. The d block's outer cores and the heavier p block's d shells are correlated, and other cores are frozen. On 14 small reactions of ours, the local approximation was 0.014 eV (0.6% of their mean size) from canonical CCSD(T) on average, and at most 0.04 eV (3%), and bound every complex a little too weakly.", "water": "With outer waters, a water molecule's chemical potential is the step from (H₂O)₁₂ to (H₂O)₁₃, by the means of about 16 searches of each. Without them, it's that of one molecule in the continuum, at 55.34 mol/L.", "properties": "Charges, spins and Wiberg's bond orders are of ωB97M-V's orbitals in SMD, in intrinsic atomic orbitals that are built on the free atoms' Hartree–Fock orbitals. The frontier levels are that calculation's too, where the lowest empty one is often a diffuse state, and the dipole is about the centre of mass.", "tests": "Of 464 species that were searched again with twice the starts, 13 came out over 14 kJ/mol lower with outer waters, which is 2.5 powers of ten in a constant, and 13 as much higher. The largest fall was 25 kJ/mol. Of 925 searches of outer waters on ions that had several, 1 ended over 25 kJ/mol above their middle one, or the lower of two. Such a stray is left out, but wouldn't be noticed in a complex with a ligand, which nearly always has only one. In 189 reactions with no outer waters, ωB97M-V/def2-QZVPPD was 2.9 kJ/mol from the main method on average (4.2% of their free energies' mean size). In 189 reactions with no outer waters, ωB97M-V by Psi4 was 0.9 kJ/mol from the main method on average (1.3% of their free energies' mean size).", "runs": "The runs below include those on rival forms, whose warnings needn't apply to the forms that are used."}, "results": [{"model": "with 12 outer waters", "equation": "[Ge(H₂O)₄]²⁺ + C₃H₂O₄²⁻ ⇌ [Ge(C₃H₂O₄)(H₂O)] + 3 H₂O", "known_error": "Against 553 binding constants that were measured, or follow from measured constants, ωB97M-V's values with 12 outer waters were 2.5 powers of ten off on average (50% of their mean size), with a mean error of +1.8. The other methods' average misses were: PBE0-D3(BJ) 3.3, r²SCAN-D4 2.9, CCSD(T) 2.5 (on 131). Between like-charged cases that differ only in the ion or the ligand, the 2741 changes were off by 67% of their measured mean size, and 92% of the 1754 of a power of ten or more had the right sign. Within one oxidation state, the 2708 changes were off by 67% of their measured mean size, and 92% of the 1736 of a power of ten or more had the right sign. The check of ωB97M-V, whose marks were 2 powers of ten, 50% and 85%, was missed. For the 172 with a ligand that we class, like this one, as binding by two donors, the mean error was +2.3, with a standard deviation of 1.8. For the 77 with this case's charges, the mean error was +2.1, with a standard deviation of 2.1. For the 6 with this ligand, the mean error was +1.2, with a standard deviation of 2.1. Too few have this ion to give an error for those.", "scatter": "Independent searches of one solute's outer waters scatter by about 6 kJ/mol, which here is a standard deviation of about 1.4 in the value.", "log₁₀ K of binding": {"ωB97M-V": 10.0, "PBE0-D3(BJ)": 11.4, "r²SCAN-D4": 10.1}, "agreement": "The 3 methods agree in sign, and span 1.4, or 14% of ωB97M-V's value. They share the structures and the model of the water, whose errors aren't in that spread."}, {"model": "with no outer waters", "equation": "[Ge(H₂O)₄]²⁺ + C₃H₂O₄²⁻ ⇌ [Ge(C₃H₂O₄)(H₂O)] + 3 H₂O", "known_error": "Against 553 binding constants that were measured, or follow from measured constants, ωB97M-V's values with no outer waters were 9.3 powers of ten off on average (185% of their mean size), with a mean error of +9.3. The other methods' average misses were: PBE0-D3(BJ) 10.0, r²SCAN-D4 10.1, LC-ωPBE-D3(BJ) 10.4, CCSD(T) 9.1 (on 188). Between like-charged cases that differ only in the ion or the ligand, the 2741 changes were off by 121% of their measured mean size, and 93% of the 1754 of a power of ten or more had the right sign. Within one oxidation state, the 2708 changes were off by 120% of their measured mean size, and 93% of the 1736 of a power of ten or more had the right sign. The check of ωB97M-V, whose marks were 2 powers of ten, 50% and 85%, was missed. For the 172 with a ligand that we class, like this one, as binding by two donors, the mean error was +9.8, with a standard deviation of 4.6. For the 77 with this case's charges, the mean error was +10.2, with a standard deviation of 3.4. For the 6 with this ligand, the mean error was +11.8, with a standard deviation of 3.9. Too few have this ion to give an error for those.", "log₁₀ K of binding": {"ωB97M-V": 28.3, "PBE0-D3(BJ)": 29.3, "r²SCAN-D4": 28.8, "LC-ωPBE-D3(BJ)": 30.5, "CCSD(T)": 31.8}, "agreement": "The 5 methods agree in sign, and span 3.5, or 12% of ωB97M-V's value. They share the structures and the model of the water, whose errors aren't in that spread.", "in_another_continuum": {"ωB97M-V in C-PCM": 39.8}}], "free_energy's_parts_kJ_per_mol": {"ωB97M-V energy in a vacuum": -1788.8, "ωB97M-V SMD solvation": 1658.4, "B3LYP-D4 nuclear motion, with spin and symmetry": -31.3, "total with no outer waters": -161.7, "ωB97M-V change to the model with outer waters": 104.4, "total with 12 outer waters": -57.3}, "species": [{"species": "[Ge(H₂O)₄]²⁺", "spin": "singlet", "coordination_number": 4, "shape": "distorted seesaw", "bonds_to_the_centre": [{"donor": "H₂O", "B3LYP-D4_lengths_Å": [2.044, 2.076, 2.271, 2.273], "ωB97M-V_bond_orders": [0.49, 0.47, 0.32, 0.33]}], "ωB97M-V_charges_e": {"Ge": 1.07, "H₂O, on average": 0.23}, "most_positive_proton": {"on": "O", "ωB97M-V_charge_e": 0.459, "B3LYP-D4_bond_length_Å": 0.976}, "ωB97M-V_levels_eV": {"highest filled": -10.765, "lowest empty": 0.534}, "ωB97M-V_dipole_D": 6.5, "ωB97M-V_SMD_solvation_energy_kJ_per_mol": -983.4, "CCSD_T1_diagnostic": 0.0112, "B3LYP-D4_zero_point_energy_kJ_per_mol": 257.7, "symmetry_number": 2, "searched": {"relaxations by the learned potential": 264, "constitutions ranked by DFT": 8, "forms that DFT began to relax": 6}, "other_forms": [{"form": "[Ge(H₂O)₅]²⁺", "spin": "singlet", "shape": "square pyramidal", "donors": {"H₂O": 5}, "free_energy_above_it_with_no_outer_waters_kJ_per_mol": {"ωB97M-V": 10.6, "PBE0-D3(BJ)": 9.4, "r²SCAN-D4": 7.6, "LC-ωPBE-D3(BJ)": 15.4}}, {"form": "[Ge(H₂O)₃]²⁺", "spin": "singlet", "shape": "trigonal pyramidal", "donors": {"H₂O": 3}, "free_energy_above_it_with_no_outer_waters_kJ_per_mol": {"ωB97M-V": 7.1, "PBE0-D3(BJ)": 8.3, "r²SCAN-D4": 10.9, "LC-ωPBE-D3(BJ)": 2.9}}], "its_clusters_with_outer_waters": [{"hydrogen_bonds_given_to_the_outer_waters": 8, "hydrogen_bonds_taken_from_them": 2, "ωB97M-V_charge_on_them_e": 0.69, "B3LYP-D4_bonds_to_the_centre_Å": {"H₂O": [2.003, 2.029, 2.2, 2.402]}, "ωB97M-V_chemical_potential_less_that_with_no_outer_waters_kJ_per_mol": -45.5}, {"its_form_in_this_cluster": {"form": "[Ge(H₂O)₃]²⁺", "spin": "singlet", "shape": "trigonal pyramidal", "donors": {"H₂O": 3}}, "hydrogen_bonds_given_to_the_outer_waters": 6, "hydrogen_bonds_taken_from_them": 0, "ωB97M-V_charge_on_them_e": 0.71, "B3LYP-D4_bonds_to_the_centre_Å": {"H₂O": [1.958, 1.982, 1.991]}, "ωB97M-V_chemical_potential_less_that_with_no_outer_waters_kJ_per_mol": -56.8}]}, {"species": "C₃H₂O₄²⁻", "spin": "singlet", "ωB97M-V_most_negative_donor's_charge_e": -0.79, "ωB97M-V_levels_eV": {"highest filled": -9.178, "lowest empty": 1.145}, "ωB97M-V_dipole_D": 4.65, "ωB97M-V_SMD_solvation_energy_kJ_per_mol": -908.0, "CCSD_T1_diagnostic": 0.0183, "B3LYP-D4_zero_point_energy_kJ_per_mol": 134.9, "symmetry_number": 1, "searched": {"relaxations by the learned potential": 176, "constitutions ranked by DFT": 1, "forms that DFT began to relax": 2}, "its_clusters_with_outer_waters": [{"hydrogen_bonds_given_to_the_outer_waters": 0, "hydrogen_bonds_taken_from_them": 9, "ωB97M-V_charge_on_them_e": -0.65, "ωB97M-V_chemical_potential_less_that_with_no_outer_waters_kJ_per_mol": -29.5}, {"hydrogen_bonds_given_to_the_outer_waters": 0, "hydrogen_bonds_taken_from_them": 9, "ωB97M-V_charge_on_them_e": -0.65, "ωB97M-V_chemical_potential_less_that_with_no_outer_waters_kJ_per_mol": -34.2}, {"hydrogen_bonds_given_to_the_outer_waters": 0, "hydrogen_bonds_taken_from_them": 9, "ωB97M-V_charge_on_them_e": -0.63, "ωB97M-V_chemical_potential_less_that_with_no_outer_waters_kJ_per_mol": -34.3}]}, {"species": "[Ge(C₃H₂O₄)(H₂O)]", "spin": "singlet", "coordination_number": 3, "shape": "trigonal pyramidal", "bonds_to_the_centre": [{"donor": "carboxyl O of C₃H₂O₄", "B3LYP-D4_lengths_Å": [1.92, 1.924], "ωB97M-V_bond_orders": [0.62, 0.62]}, {"donor": "H₂O", "B3LYP-D4_lengths_Å": [2.135], "ωB97M-V_bond_orders": [0.41]}], "ωB97M-V_charges_e": {"Ge": 0.98, "C₃H₂O₄": -1.21, "H₂O": 0.23}, "most_positive_proton": {"on": "O", "ωB97M-V_charge_e": 0.449, "B3LYP-D4_bond_length_Å": 0.975}, "ωB97M-V_levels_eV": {"highest filled": -10.138, "lowest empty": 0.635}, "ωB97M-V_dipole_D": 11.82, "ωB97M-V_SMD_solvation_energy_kJ_per_mol": -140.6, "CCSD_T1_diagnostic": 0.0162, "B3LYP-D4_zero_point_energy_kJ_per_mol": 208.2, "symmetry_number": 1, "searched": {"relaxations by the learned potential": 220, "constitutions ranked by DFT": 27, "forms that DFT began to relax": 9}, "other_forms": [{"form": "[Ge(C₃H₂O₄)(H₂O)₂]", "spin": "singlet", "shape": "seesaw", "donors": {"carboxyl O of C₃H₂O₄": 2, "H₂O": 2}, "free_energy_above_it_with_no_outer_waters_kJ_per_mol": {"ωB97M-V": 8.6, "PBE0-D3(BJ)": 10.1, "r²SCAN-D4": 6.6, "LC-ωPBE-D3(BJ)": 13.2}}, {"form": "[Ge(C₃H₃O₄)(OH)(H₂O)]", "spin": "singlet", "shape": "trigonal pyramidal", "donors": {"carboxyl O of C₃H₃O₄": 1, "OH": 1, "H₂O": 1}, "the_ligands'_movable_protons_are_on": {"carboxyl O": 1}, "free_energy_above_it_with_no_outer_waters_kJ_per_mol": {"ωB97M-V": 15.1, "PBE0-D3(BJ)": 14.1, "r²SCAN-D4": 9.3, "LC-ωPBE-D3(BJ)": 16.8}}], "B3LYP-D4_harmonic_wavenumbers_cm⁻¹": "49i 67 77 152 182 237 261 294 302 356 408 461 475 562 641 705 727 804 937 969 972 1164 1264 1310 1342 1404 1603 1676 1706 3047 3166 3703 3780", "B3LYP-D4_atoms_Å": "Ge 0.000 0.000 0.000; O 0.076 0.701 -1.786; C -0.766 0.558 -2.786; O -0.639 1.205 -3.819; C -1.875 -0.472 -2.652; C -2.570 -0.603 -1.308; O -1.838 -0.528 -0.218; O -3.775 -0.816 -1.248; H -1.406 -1.454 -2.851; H -2.623 -0.304 -3.434; O 0.702 -1.872 -0.749; H 0.976 -2.496 -0.052; H 0.115 -2.372 -1.346", "forms_compared_with_outer_waters": {"about": "Each is from its own search, and as DFT left it. Their free energies are by ωB97M-V and the learned potential's vibrations, and are unsure by about 10 kJ/mol. ", "forms": [{"form": "[Ge(C₃H₂O₄)(H₂O)]", "spin": "singlet", "shape": "trigonal pyramidal", "donors": {"carboxyl O of C₃H₂O₄": 2, "H₂O": 1}, "free_energy_kJ_per_mol": 0}, {"form": "[Ge(C₃H₂O₄)(H₂O)₂]", "spin": "singlet", "shape": "seesaw", "donors": {"carboxyl O of C₃H₂O₄": 2, "H₂O": 2}, "free_energy_kJ_per_mol": 18}]}, "its_clusters_with_outer_waters": [{"hydrogen_bonds_given_to_the_outer_waters": 2, "hydrogen_bonds_taken_from_them": 5, "ωB97M-V_charge_on_them_e": 0.04, "B3LYP-D4_bonds_to_the_centre_Å": {"carboxyl O of C₃H₂O₄": [1.952, 1.959], "H₂O": [1.991]}, "ωB97M-V_chemical_potential_less_that_with_no_outer_waters_kJ_per_mol": -6.5}], "the_first_cluster's_B3LYP-D4_atoms_Å": "Ge 0.000 0.000 0.000; O 0.516 1.237 -1.419; C -0.054 1.465 -2.576; O 0.398 2.297 -3.360; C -1.264 0.641 -2.967; C -2.266 0.244 -1.901; O -1.829 -0.041 -0.701; O -3.458 0.148 -2.189; H -0.867 -0.312 -3.361; H -1.789 1.139 -3.790; O 0.508 -1.582 -1.097; H 0.743 -2.344 -0.470; H -0.177 -2.000 -1.789; O 4.258 0.808 -2.939; H 4.688 0.715 -2.076; H 3.840 1.708 -2.921; O -1.050 -2.670 -2.726; H -0.539 -3.407 -3.150; H -1.780 -3.107 -2.209; O -1.788 -3.586 1.287; H -2.263 -2.734 1.458; H -2.072 -4.190 1.990; O 2.241 -1.015 -3.326; H 1.744 -1.117 -2.492; H 2.962 -0.366 -3.136; O -3.227 -1.257 1.395; H -2.810 -0.712 0.692; H -3.288 -0.681 2.172; O -2.989 -3.831 -1.250; H -2.576 -3.860 -0.358; H -3.715 -3.170 -1.155; O -4.911 -1.838 -0.836; H -4.475 -1.102 -1.321; H -4.620 -1.694 0.085; O 2.881 -3.493 -4.176; H 3.554 -3.858 -3.582; H 2.716 -2.569 -3.845; O 2.993 3.237 -2.909; H 2.917 3.399 -1.944; H 2.082 2.942 -3.140; O 2.173 3.238 -0.218; H 1.591 2.539 -0.581; H 2.751 2.777 0.408; O 0.423 -4.651 -3.890; H 0.503 -5.405 -3.287; H 1.342 -4.288 -3.973; O 0.846 -3.555 0.574; H -0.078 -3.582 0.931; H 1.411 -3.338 1.331"}], "run_times": ["a search by a learned potential (OrbMol-v2, with a cheap continuum), with single points by B3LYP-D4 in C-PCM water in PySCF, 3 runs (3 to 16 atoms): 18 to 68 s each on 8 vCPUs (AMD EPYC, Intel Xeon).", "relaxation of the likeliest forms by B3LYP-D4 in C-PCM water, in PySCF, 2 runs (16 to 19 atoms): 370 to 807 s each on 8 vCPUs (AMD EPYC).", "a search by a learned potential (OrbMol-v2, with a cheap continuum), with single points and forces by B3LYP-D4 in C-PCM water in PySCF (16 atoms): 80 s on 8 vCPUs (AMD EPYC).", "relaxation of the likeliest forms by B3LYP-D4 in C-PCM water, in PySCF, 2 runs (3 to 9 atoms): 17 to 71 s each on 4 vCPUs (AMD EPYC).", "vibrations by B3LYP-D4 in C-PCM water, in PySCF, 4 runs (3 to 13 atoms): 5 to 278 s each on 4 vCPUs (AMD EPYC, Intel Xeon).", "def2-TZVPD single points in PySCF, in four functionals in SMD water, and in ωB97M-V also in C-PCM and a vacuum, 11 runs (3 to 19 atoms): 11 to 479 s each on 4 vCPUs (AMD EPYC).", "vibrations by B3LYP-D4 in C-PCM water, in PySCF, 4 runs (13 to 16 atoms): 149 to 328 s each on 16 vCPUs (AMD EPYC, Intel Xeon).", "a search of outer waters by a learned potential (OrbMol-v2, with a cheap continuum), 9 runs (45 to 52 atoms): 874 to 1,077 s each on 32 vCPUs (AMD EPYC).", "relaxation with outer waters by B3LYP-D4 in C-PCM water, in PySCF, 9 runs (45 to 52 atoms): 659 to 1,188 s each on 16 vCPUs (AMD EPYC, Intel Xeon).", "def2-TZVPD single points in PySCF, in three functionals in SMD water, 8 runs (45 to 52 atoms): 601 to 1,017 s each on 16 vCPUs (AMD EPYC, Intel Xeon).", "vibrations with outer waters by B3LYP-D4 in C-PCM water, in PySCF, 9 runs (45 to 49 atoms): 926 to 2,318 s each on 32 vCPUs (AMD EPYC, Intel Xeon).", "a search by a learned potential (OrbMol-v2, with a cheap continuum), with single points and forces by B3LYP-D4 in C-PCM water in PySCF (19 atoms): 394 s on 16 vCPUs (Intel Xeon).", "def2-TZVPD single points in PySCF, in three functionals in SMD water (52 atoms): 1,185 s on 32 vCPUs (AMD EPYC)."]}